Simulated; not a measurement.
{"defect": "a vacancy of As", "passivant": "NH", "place": "2.0 Å into the In₀.₅Ga₀.₅As from interface 1, the upper cation-terminated (001) face of In₀.₅Ga₀.₅As under Al₂O₃", "stack": "Al₂O₃ on cation-terminated In₀.₅Ga₀.₅As(001)", "series": ["the passivants of one As vacancy (at As89, a vacancy of As) in a stack of Al₂O₃ on cation-terminated In₀.₅Ga₀.₅As(001), by the passivant"], "model": "The clean cell has 262 atoms and is 11.8 × 11.7 Å in the plane. It repeats 19 Å of In₀.₅Ga₀.₅As and 13 Å of amorphous Al₂O₃, with no vacuum. The cell is a periodic stack of 19 Å of In₀.₅Ga₀.₅As(001), at its own r²SCAN lattice in the plane, and 13 Å of amorphous Al₂O₃, of about 3.2 g/cm³. The alloy is ordered, with In and Ga in alternate planes that are normal to the interface. The channel's two faces have 19 In–O, 14 Ga–O and 2 Ga–H bonds. The film has just enough oxygen to close every shell. The learned potentials NEP89 and PET-MAD melted the film and cooled it over about 140 ps, with restraints that kept the faces' chosen bonds, the layers and a small dipole, and kept it from crystallising. It was chosen from several such quenches for a clean gap and a weak field in the channel, in r²SCAN. r²SCAN made and undid 12 defects in it, to let it settle, and relaxed its atoms and its period. A real interface has many local structures, and this is only one model. The disorder of so small a cell leaves a built-in field of about 0.5 V/nm in the film, in HSE06, which shifts its levels with depth.", "method": "Plane-wave PAW DFT in our DFT code, with waves that fade out about a cutoff of 510 eV and end at 561, the one k-point (¼, ¼, ¼) and 0.01 eV of Gaussian smearing. The meta-GGA r²SCAN and the screened hybrid HSE06 each relaxed all the atoms, at a fixed lattice. The learned potential PET-MAD, which knows no charge, relaxed 76 starts of the bare defect and 144 with the passivant, and proposed their forms. Rough neutral single points, and then the relaxed states' orbitals, suggested which charges could be stable with the Fermi level between about -0.2 and 1.2 eV on HSE06's scale below. No charge past ±4 was tried, nor past ±2 in a cell that differs from the clean one only by an O atom or an added H. r²SCAN relaxed the likeliest forms, and any that were built by rule, with the charge +3, +2, +1, 0, −1, −2, −3 or −4 when bare and +1, 0 or −1 with the passivant. In each charge that the bare defect or the passivated one held, it also relaxed any new form among the lowest two that another learned potential found from those forms and 32 or more distortions. For the bare and the passivated defect that search had two rounds, whose starts and forms are counted together, repeats included. The second had more and other distortions, and handed up to twice as many forms to r²SCAN. Forms in which two of the alloy's own unlike atoms had changed places were dropped, and the lowest were relaxed again with those changed back. HSE06 relaxed the lowest of them, and further starts. Each charge's lowest state was then solved again with a free spin and a search for lower electronic states. A charge counts only if it stays at the defect, and its periodic images are removed by this study's own solution of Komsa and Pasquarello's model for layered dielectrics. The single points are only of the charges that HSE06 holds. So small a cell can't show a shallow level. A layer's band edges are calculated apart, in the same functional on a k-mesh, and lined up by the potential at its inner atoms. They are the bulk material's, and lack a thin layer's confinement, though a monolayer's are those of the lone sheet. A crystal's have r²SCAN's shift from spin–orbit coupling, which nothing else has, and a glass's lie in the tails of its bands. No energy has vibrations or temperature.", "known_errors": "Against 10 measured activation energies of H₂'s reaction with dangling bonds and of the H's loss, with zero-point terms, HSE06 was 0.35 eV off on average (16% of their size). That missed our marks, but beat predicting no change between like cases. The others' mean misses were: HISS 0.36 eV (17%), r²SCAN 0.39 eV (18%). At the Si and Ge of a channel, its barriers counted from H₂ in the gas were on average 0.33 eV too low (21%), and its energies to free an H atom 0.48 eV too high (18%). Some of the measured barriers count from H₂ dissolved in the oxide, which could move that first error by 0.1 eV (6%) either way. Those are all in Si, SiGe, SiC or SiO₂, and no other material's, passivant's or step's energy was checked. r²SCAN's anharmonic X–H stretches were on average 2.6% from 12 measured ones, some of them on free surfaces. That failed our check, as it did no better between like cases than predicting no change. Against 10 measured levels of dangling bonds at Si and SiC under SiO₂, HSE06 was 0.58 eV off on average (28% of the gap). That failed our check, as it did no better between like cases than predicting no change. On Si its +1/0 levels were on average 0.31 eV too low (28%), and its 0/−1 levels 0.13 eV too high (12%). On SiC those of a C adatom over a second-layer C, which may not be the measured centre, were 2.01 eV too high (62%). Against 46 measured levels of main-group defects in bulk crystals, placed in the middle of such stacks' channels, HSE06 gave a value for 43, and was 0.13 eV off on average (7% of the gap). That missed our marks, but beat predicting no change between like cases. Against 24 measured levels of transition metals placed likewise, HSE06 was 0.18 eV off on average (13% of the gap). That passed our check. Against 9 measured levels in insulators, which are less surely assigned, HSE06 gave a value for 7, and was 0.54 eV off on average (8% of the insulator's calculated gap), mostly too low. That missed our marks, but beat predicting no change between like cases. Against 36 measured valence offsets at insulators, HSE06 was 0.73 eV off on average (36% of their size), mostly too low. That missed our marks, but beat predicting no change between like cases. HSE06's isotropic hyperfine couplings were a median of 22% from 9 measured ones. That missed our marks, but beat predicting no change between like cases. This stack's HSE06 barrier for holes from In₀.₅Ga₀.₅As into amorphous Al₂O₃, as a mean over its interfaces, is 0.50 eV (19%) under one laboratory's measurement. This stack's HSE06 barrier for electrons from the valence edge of In₀.₅Ga₀.₅As into amorphous Al₂O₃, as a mean over its interfaces, is 0.08 eV (2%) under the median of 2 laboratories' measurements. A 4×4 k-mesh moved r²SCAN's formation energies of seven defects by up to 0.03 eV (about 1%) in a stack on Si that is 12 Å wide, and a Si vacancy's by 0.18 eV (about 5%) in one of 11 Å. The search for forms had one round unless the method says two, and it can miss a lower one, above all in a glass. After one round, a harder search put some charge over 0.1 eV lower in r²SCAN in 18 of 70 random defects, by 0.55 eV on average (19% of those formation energies) and up to 1.3. After two, a third round did so in 8 of 50 others, by 0.47 eV on average (23% of those formation energies) and up to 1.0. A state with fewer than two unpaired electrons had our DFT code's light search for lower electronic states, and its standard one lowered none of 180 such states. In 139 defects, VASP's r²SCAN levels on the same structures differed by 0.02 eV on average (0.8% of the first layer's HSE06 gap). In 73 cases drawn at random, a wider search from another seed found a passivated form over 0.1 eV lower in r²SCAN for 21, by up to 3.44 eV (74% of its binding energy). In 69 cases, VASP's r²SCAN binding energy on the same structures differed by 0.03 eV on average (0.5%).", "notes": ["At a level outside the gap of In₀.₅Ga₀.₅As, one of the two charges would in time give its carrier to those bands. It stays at the defect here, since this thin cell's gap is wider or its own atoms hold it.", "Bare: In HSE06 these atoms have left their sites in the clean stack, by up to 1.9 Å: in charge +1, 0, −1, −2 and −3, In99. The energies and levels of such a charge include that rearrangement.", "Bare: In a separate study of the same states, a cell of twice the area moved HSE06's level +2/+1 by +0.11 eV (21% of the gap), 0/−1 by +0.12 eV (24% of the gap), −1/−2 by -0.28 eV (53% of the gap) and −2/−3 by +0.15 eV (29% of the gap). So the levels aren't converged to better than that."], "conventions": "Edges, levels and orbitals count from each functional's own valence edge of In₀.₅Ga₀.₅As, where that layer comes nearest to the bare defect. A built-in field makes that edge vary with depth, which moves any energy that changes the charge. A binding energy is what it takes to remove the passivant, and a reaction energy is negative where passivation gives energy off. An energy at an edge or at mid-gap has the Fermi level there in In₀.₅Ga₀.₅As, and each defect in its lowest held charge. Atoms keep their numbers in the clean stack, added ones follow those, and z runs across the layers. Each near atom is at its periodic image nearest the defect, so a bond may cross the cell's edge. An IAO charge is an atom's charge in our DFT code's intrinsic atomic orbitals.", "band_edges_eV": {"HSE06": {"In₀.₅Ga₀.₅As": {"valence": 0.0, "conduction": 0.52}, "amorphous Al₂O₃": {"valence": -2.37, "conduction": 3.06}}, "HISS": {"In₀.₅Ga₀.₅As": {"valence": 0.0, "conduction": 0.84}, "amorphous Al₂O₃": {"valence": -2.88, "conduction": 3.63}}, "TASK": {"In₀.₅Ga₀.₅As": {"valence": 0.0, "conduction": 0.83}, "amorphous Al₂O₃": {"valence": -1.91, "conduction": 4.21}}, "r²SCAN": {"In₀.₅Ga₀.₅As": {"valence": 0.0, "conduction": 0.19}, "amorphous Al₂O₃": {"valence": -1.75, "conduction": 2.62}}, "G₀W₀ from HSE06, in the bulk crystal, on HSE06's scale, with no like correction to the defect's levels": {"known_error": "G₀W₀'s edges aren't shown to be better than the hybrids'. It has no vertex terms or vibrations, its gap of Si is 1.41 eV, or 26% over the 1.12 measured at room temperature, and a start from r²SCAN made seven crystals' gaps 6 to 15% narrower.", "In₀.₅Ga₀.₅As": {"valence": -0.53, "conduction": 0.14}}}, "binding_energy_eV": {"against a free NH radical": {"with both in charge +1": {"HSE06": 4.77, "HISS": 4.78, "r²SCAN": 4.92}, "with both in charge 0": {"HSE06": 4.22, "HISS": 4.19, "r²SCAN": 4.33}, "with both in charge −1": {"HSE06": 4.15, "HISS": 4.12, "r²SCAN": 4.31}, "at the valence edge": {"HSE06": 4.77, "HISS": 4.78, "r²SCAN": 4.92}, "at mid-gap": {"HSE06": 4.77, "HISS": 4.78, "r²SCAN": 4.92}, "at the conduction edge": {"HSE06": 4.77, "HISS": 4.78, "r²SCAN": 4.92}}}, "reaction_energy_at_mid-gap_eV": {"exchanging atoms with N₂ molecules and H₂ molecules": {"HSE06": -1.3, "HISS": -1.48, "r²SCAN": -1.46}, "from NH₃, giving off H₂": {"HSE06": -0.19, "HISS": -0.25, "r²SCAN": -0.47}}, "effect on the gap of In₀.₅Ga₀.₅As": {"bare, it has the charge +1 across the gap, as a fixed charge or an ionised donor; with the passivant, it has the charge +1 across the gap, as a fixed charge or an ionised donor": ["HSE06", "HISS", "r²SCAN"], "bare, it has a deep level in the gap; with the passivant, it has the charge +1 across the gap, as a fixed charge or an ionised donor": ["TASK"]}, "lowest_held_charges_as_the_Fermi_level_rises_through_that_gap": {"bare": {"HSE06": ["+1"], "HISS": ["+1"], "TASK": ["+1", "0", "−1"], "r²SCAN": ["+1"]}, "passivated": {"HSE06": ["+1"], "HISS": ["+1"], "TASK": ["+1"], "r²SCAN": ["+1"]}}, "charge_transition_levels_eV": {"bare": {"+3/+2, which are never the lowest together in HSE06": {"HSE06": 0.21, "HISS": 0.36, "TASK": -0.17, "r²SCAN": -0.05}, "+3/+1": {"HSE06": -0.4, "HISS": -0.27, "TASK": -0.74, "r²SCAN": -0.62}, "+1/0": {"HISS": 0.94, "TASK": 0.5, "r²SCAN": 0.44}, "−1/−3": {"HSE06": 1.46, "HISS": 1.72, "TASK": 1.57, "r²SCAN": 1.17}}, "passivated": {"+1/0, which are never the lowest together in HSE06": {"HSE06": 1.28, "HISS": 1.53, "TASK": 1.2, "r²SCAN": 1.03}, "+1/−1": {"HSE06": 1.04, "HISS": 1.3, "TASK": 0.89, "r²SCAN": 0.77}, "0/−1, which are never the lowest together in HSE06": {"HSE06": 0.8, "HISS": 1.06, "TASK": 0.57, "r²SCAN": 0.5}}}, "agreement_of_the_functionals": {"spread_of_the_binding_energy_at_mid-gap": "0.15 eV, or 3% of HSE06's binding energy", "all_give_the_reaction_with_the_elements_one_sign": true}, "bare_at_mid-gap_in_HSE06": [{"charge": "+1", "net_spin_moment_mu_B": 0, "atoms": [{"atom": "Ga84", "bonds_angstrom": {"As92": 2.464, "As74": 2.495, "As75": 2.507, "In99": 2.944}, "bond_angles_degrees": [81.7, 106.8, 107.2, 110.1, 115.7, 130.1], "iao_charge": 0.06, "iao_charge_in_the_clean_stack": 0.11}, {"atom": "Ga98", "bonds_angstrom": {"O110": 1.849, "O107": 1.861, "O113": 1.9, "As90": 2.331}, "bond_angles_degrees": [85.5, 101.9, 106.5, 107.9, 110.7, 133.2], "iao_charge": 0.85, "iao_charge_in_the_clean_stack": 0.67}, {"atom": "In81", "bonds_angstrom": {"As94": 2.577, "As78": 2.579, "As73": 2.59}, "bond_angles_degrees": [116.0, 117.4, 118.0], "iao_charge": 0.4, "iao_charge_in_the_clean_stack": 0.25}, {"atom": "In99", "bonds_angstrom": {"O105": 2.165, "O111": 2.237, "O137": 2.245, "Ga84": 2.944}, "bond_angles_degrees": [79.0, 82.0, 91.6, 104.1, 112.0, 162.1], "iao_charge": 0.78, "iao_charge_in_the_clean_stack": 0.95}, {"atom": "As96", "bonds_angstrom": {"Ga104": 2.439, "Ga88": 2.472, "In83": 2.617}, "bond_angles_degrees": [94.6, 98.1, 99.5], "iao_charge": -0.2, "iao_charge_in_the_clean_stack": -0.18}, {"atom": "O184", "bonds_angstrom": {"Al202": 1.709, "Al143": 1.786, "Al207": 1.833}, "bond_angles_degrees": [89.6, 127.3, 135.0], "iao_charge": -0.92, "iao_charge_in_the_clean_stack": -0.9}, {"atom": "In101", "bonds_angstrom": {"O108": 2.123, "O235": 2.199, "As95": 2.602, "As90": 2.748}, "bond_angles_degrees": [90.1, 106.1, 108.6, 109.5, 117.2, 123.4], "iao_charge": 0.89, "iao_charge_in_the_clean_stack": 0.93}, {"atom": "O113", "bonds_angstrom": {"Al180": 1.787, "Al210": 1.84, "Ga98": 1.9}, "bond_angles_degrees": [94.2, 126.4, 138.4], "iao_charge": -0.87, "iao_charge_in_the_clean_stack": -0.89}], "distances_across_the_defect_angstrom": {"Ga84–In99": 2.94, "Ga98–In99": 4.06, "Ga84–In81": 4.58, "In81–In99": 4.59, "Ga98–In81": 5.11, "Ga84–Ga98": 5.23}, "new_bonds_angstrom": {"Ga84–In99": 2.94, "Ga98–O113": 1.9, "In99–O137": 2.24, "Al143–O184": 1.79}, "broken_bonds_angstrom": {"As96–In99": 3.88, "In99–O184": 3.67, "In101–O113": 2.91, "O112–Al143": 3.05}, "largest_move_of_a_host_atom_angstrom": {"within 5 Å": 1.59, "beyond": 0.49}, "localised_orbitals": [{"eV": 1.21, "spin": "both", "filling": 0.0, "share_on_the_near_atoms": 0.51, "largest_shares": {"Ga84": 0.12, "In81": 0.12, "In99": 0.09, "As92": 0.03}}, {"eV": 1.44, "spin": "both", "filling": 0.0, "share_on_the_near_atoms": 0.46, "largest_shares": {"In81": 0.17, "Ga84": 0.07, "In99": 0.06, "As73": 0.04}}], "included_correction_for_periodic_images_eV": 0.04}], "passivated_in_HSE06": [{"charge": "+1", "net_spin_moment_mu_B": 0, "atoms": [{"atom": "N263", "bonds_angstrom": {"H264": 1.024, "Ga84": 2.042, "In99": 2.124, "In81": 2.363}, "bond_angles_degrees": [94.9, 99.2, 102.8, 109.4, 118.3, 125.3], "iao_charge": -0.82}, {"atom": "H264", "bonds_angstrom": {"N263": 1.024}, "iao_charge": 0.29}, {"atom": "As96", "bonds_angstrom": {"Ga104": 2.439, "Ga88": 2.472, "In83": 2.626}, "bond_angles_degrees": [95.2, 98.2, 99.5], "iao_charge": -0.23, "iao_charge_in_the_clean_stack": -0.18}, {"atom": "In99", "bonds_angstrom": {"O105": 2.073, "O111": 2.099, "N263": 2.124, "O137": 2.163}, "bond_angles_degrees": [84.0, 85.6, 114.2, 116.5, 121.2, 126.8], "iao_charge": 1.23, "iao_charge_in_the_clean_stack": 0.95}, {"atom": "O184", "bonds_angstrom": {"Al202": 1.712, "Al143": 1.793, "Al207": 1.845}, "bond_angles_degrees": [88.9, 129.9, 132.3], "iao_charge": -0.92, "iao_charge_in_the_clean_stack": -0.9}, {"atom": "In101", "bonds_angstrom": {"O108": 2.124, "O235": 2.213, "As95": 2.593, "As90": 2.758}, "bond_angles_degrees": [90.9, 105.5, 110.2, 110.3, 116.8, 122.0], "iao_charge": 0.88, "iao_charge_in_the_clean_stack": 0.93}, {"atom": "O113", "bonds_angstrom": {"Al180": 1.785, "Al210": 1.845, "Ga98": 1.886}, "bond_angles_degrees": [94.3, 127.1, 138.4], "iao_charge": -0.86, "iao_charge_in_the_clean_stack": -0.89}, {"atom": "O112", "bonds_angstrom": {"Al180": 1.695, "Ga100": 1.769}, "bond_angles_degrees": [164.1], "iao_charge": -0.89, "iao_charge_in_the_clean_stack": -0.86}], "new_bonds_angstrom": {"In81–N263": 2.36, "Ga84–N263": 2.04, "Ga98–O113": 1.89, "In99–O137": 2.16, "In99–N263": 2.12, "Al143–O184": 1.79, "N263–H264": 1.02}, "broken_bonds_angstrom": {"As96–In99": 3.81, "In99–O184": 3.4, "In101–O113": 3.02, "O112–Al143": 3.04}, "largest_move_of_a_host_atom_angstrom": {"within 5 Å": 1.38, "beyond": 0.91}, "included_correction_for_periodic_images_eV": 0.02, "near_atoms_angstrom": {"N263": [-0.19, 0.28, -0.1], "H264": [0.5, -0.47, 0.03], "In99": [-0.3, 1.14, 1.84], "Ga84": [0.88, 1.51, -1.32], "In81": [-1.83, -1.12, -1.07], "O107": [-0.39, -2.45, 2.37], "As74": [2.36, 0.09, -2.69], "Ga98": [1.43, -2.65, 2.0], "O111": [-1.21, 0.11, 3.44], "As73": [-0.33, -2.69, -2.61], "O105": [-0.51, 3.2, 1.93], "O137": [1.33, 1.4, 3.24], "As92": [2.37, 2.93, 0.14], "O110": [2.34, -1.25, 2.8], "As75": [-0.43, 3.13, -2.64], "As90": [2.65, -3.25, 0.11], "Al145": [-0.82, -1.58, 3.86], "In85": [3.95, -1.29, -1.13], "As78": [-3.5, 0.18, -2.63], "As96": [-3.45, 2.82, 0.52], "Ga100": [0.87, 4.45, 1.3], "In83": [-2.19, 4.44, -1.12], "Al143": [-1.18, 3.75, 3.44], "Ga88": [-4.85, 1.65, -1.14], "Al202": [-1.58, 0.99, 4.94], "O113": [2.01, -3.7, 3.45], "O184": [-2.08, 2.53, 4.4], "Al210": [2.39, -2.25, 4.53], "O112": [1.29, 5.37, 2.75], "In101": [4.49, -4.33, 1.85], "Ga104": [-5.05, 4.49, 1.29], "Al180": [2.1, -5.42, 3.89], "O108": [5.89, -2.98, 2.72], "Al207": [-3.0, 3.9, 5.22], "O235": [3.9, -5.7, 3.48], "As95": [5.61, -5.66, -0.08]}}, {"charge": "0", "net_spin_moment_mu_B": 1, "atoms": [{"atom": "N263", "bonds_angstrom": {"H264": 1.024, "Ga84": 1.974, "In81": 2.248, "In99": 2.252}, "bond_angles_degrees": [101.6, 102.8, 103.3, 103.4, 119.2, 123.4], "iao_charge": -0.83}, {"atom": "H264", "bonds_angstrom": {"N263": 1.024}, "iao_charge": 0.28}, {"atom": "In99", "bonds_angstrom": {"O105": 2.206, "O111": 2.24, "N263": 2.252, "As96": 2.891}, "bond_angles_degrees": [79.8, 103.2, 106.9, 108.3, 116.2, 132.7], "iao_charge": 0.81, "iao_charge_in_the_clean_stack": 0.95}, {"atom": "O184", "bonds_angstrom": {"Al202": 1.713, "Al143": 1.794, "Al207": 1.83}, "bond_angles_degrees": [89.5, 127.0, 134.2], "iao_charge": -0.92, "iao_charge_in_the_clean_stack": -0.9}, {"atom": "In101", "bonds_angstrom": {"O108": 2.128, "O235": 2.211, "As95": 2.607, "As90": 2.759}, "bond_angles_degrees": [89.9, 105.6, 108.9, 109.6, 117.6, 123.3], "iao_charge": 0.88, "iao_charge_in_the_clean_stack": 0.93}, {"atom": "O113", "bonds_angstrom": {"Al180": 1.786, "Al210": 1.858, "Ga98": 1.899}, "bond_angles_degrees": [92.8, 127.1, 139.8], "iao_charge": -0.87, "iao_charge_in_the_clean_stack": -0.89}, {"atom": "O112", "bonds_angstrom": {"Al180": 1.694, "Ga100": 1.777}, "bond_angles_degrees": [167.5], "iao_charge": -0.89, "iao_charge_in_the_clean_stack": -0.86}, {"atom": "Al143", "bonds_angstrom": {"O105": 1.724, "O162": 1.737, "O238": 1.787, "O184": 1.794}, "bond_angles_degrees": [85.4, 93.1, 108.5, 116.4, 121.9, 124.1], "iao_charge": 1.34, "iao_charge_in_the_clean_stack": 1.33}], "new_bonds_angstrom": {"In81–N263": 2.25, "Ga84–N263": 1.97, "Ga98–O113": 1.9, "In99–N263": 2.25, "Al143–O184": 1.79, "N263–H264": 1.02}, "broken_bonds_angstrom": {"In99–O184": 3.28, "In101–O113": 2.96, "O112–Al143": 3.03}, "largest_move_of_a_host_atom_angstrom": {"within 5 Å": 1.24, "beyond": 0.92}, "hirshfeld_spins": {"In99": 0.32, "N263": 0.1, "As96": 0.1, "O111": 0.06}, "hyperfine_couplings_MHz": [{"atom": "In99", "isotope": "In-115", "isotropic": 6664.3, "principal_values": [6626.8, 6629.6, 6736.6]}, {"atom": "As96", "isotope": "As-75", "isotropic": 842.6, "principal_values": [818.3, 830.8, 878.8]}, {"atom": "Ga104", "isotope": "Ga-69", "isotropic": 322.0, "principal_values": [311.4, 314.3, 340.3]}, {"atom": "O111", "isotope": "O-17", "isotropic": -96.4, "principal_values": [-112.4, -88.5, -88.4]}], "localised_orbitals": [{"eV": 0.75, "spin": "up", "filling": 1.0, "share_on_the_near_atoms": 0.55, "largest_shares": {"In99": 0.27, "As96": 0.12, "N263": 0.08, "O111": 0.06}}], "included_correction_for_periodic_images_eV": 0.0}, {"charge": "−1", "net_spin_moment_mu_B": 0, "atoms": [{"atom": "N263", "bonds_angstrom": {"H264": 1.028, "Ga98": 1.981, "Ga84": 1.991, "In99": 2.24}, "bond_angles_degrees": [95.6, 100.5, 100.6, 108.4, 111.1, 132.6], "iao_charge": -0.85}, {"atom": "H264", "bonds_angstrom": {"N263": 1.028}, "iao_charge": 0.3}, {"atom": "In99", "bonds_angstrom": {"O111": 2.218, "N263": 2.24, "O105": 2.306, "In81": 2.99}, "bond_angles_degrees": [83.9, 91.7, 95.2, 97.0, 114.1, 150.7], "iao_charge": 0.77, "iao_charge_in_the_clean_stack": 0.95}, {"atom": "O184", "bonds_angstrom": {"Al202": 1.707, "Al143": 1.797, "Al207": 1.818}, "bond_angles_degrees": [90.6, 124.4, 135.5], "iao_charge": -0.92, "iao_charge_in_the_clean_stack": -0.9}, {"atom": "O112", "bonds_angstrom": {"Al180": 1.71, "Ga100": 1.785}, "bond_angles_degrees": [157.2], "iao_charge": -0.89, "iao_charge_in_the_clean_stack": -0.86}, {"atom": "Al143", "bonds_angstrom": {"O105": 1.736, "O162": 1.743, "O184": 1.797, "O238": 1.804}, "bond_angles_degrees": [85.0, 91.7, 110.2, 116.1, 119.9, 124.8], "iao_charge": 1.34, "iao_charge_in_the_clean_stack": 1.33}], "new_bonds_angstrom": {"In81–In99": 2.99, "Ga84–N263": 1.99, "Ga98–N263": 1.98, "In99–N263": 2.24, "Al143–O184": 1.8, "N263–H264": 1.03}, "broken_bonds_angstrom": {"In99–O184": 3.56, "O112–Al143": 2.9}, "largest_move_of_a_host_atom_angstrom": {"within 5 Å": 1.08, "beyond": 0.21}, "included_correction_for_periodic_images_eV": 0.03}], "hydrogen's_vibrations_in_r²SCAN": {"charge": "+1", "stretches_with_only_that_bond's_atoms_moving_per_cm": [{"bond": "N263–H264", "length_angstrom": 1.028, "with_H": {"harmonic": 3349, "anharmonic_fundamental": 3192}, "with_D": {"harmonic": 2447, "anharmonic_fundamental": 2363}}]}, "higher_forms_with_the_passivant": {"charge +1": {"HSE06": [{"eV_higher": 0.18, "net_spin_moment_mu_B": 0, "new_bonds_angstrom": {"In81–N263": 2.3, "Ga84–N263": 2.03, "Ga98–O113": 1.89, "In99–N263": 2.17, "Al143–O184": 1.8, "N263–H264": 1.02}, "broken_bonds_angstrom": {"In99–O184": 3.15, "In101–O113": 3.05, "O112–Al143": 2.93}}], "r²SCAN": [{"eV_higher": 0.2, "net_spin_moment_mu_B": 0, "new_bonds_angstrom": {"In81–N263": 2.3, "Ga84–N263": 2.02, "Ga98–O113": 1.9, "In99–N263": 2.18, "Al143–O184": 1.81, "N263–H264": 1.03}, "broken_bonds_angstrom": {"In99–O184": 3.14, "In101–O113": 3.02, "O112–Al143": 2.87}}, {"eV_higher": 0.77, "net_spin_moment_mu_B": 0, "new_bonds_angstrom": {"In81–N263": 2.36, "Ga98–N263": 2.02, "In99–O137": 2.15, "In99–N263": 2.12, "Al143–O184": 1.82, "N263–H264": 1.03}, "broken_bonds_angstrom": {"As96–In99": 3.87, "In99–O184": 3.33, "O112–Al143": 2.77}}, {"eV_higher": 1.02, "net_spin_moment_mu_B": 0, "new_bonds_angstrom": {"In81–N263": 2.34, "Ga84–N263": 2.03, "Ga98–N263": 2.06, "N263–H264": 1.03}}]}, "charge 0": {"r²SCAN": [{"eV_higher": 0.39, "net_spin_moment_mu_B": 1, "new_bonds_angstrom": {"In81–N263": 2.34, "In97–O112": 2.37, "Ga98–N263": 1.98, "In99–O137": 2.19, "In99–N263": 2.14, "Al143–O184": 1.8, "N263–H264": 1.03}, "broken_bonds_angstrom": {"As94–In97": 3.23, "As96–In99": 3.85, "In99–O184": 3.45, "O112–Al143": 2.79}}, {"eV_higher": 0.47, "net_spin_moment_mu_B": 1, "new_bonds_angstrom": {"Ga84–N263": 2.01, "Ga98–N263": 2.01, "In99–N263": 2.24, "Al143–O184": 1.81, "N263–H264": 1.04}, "broken_bonds_angstrom": {"In99–O184": 3.37, "O112–Al143": 2.76}}, {"eV_higher": 0.58, "net_spin_moment_mu_B": 1, "new_bonds_angstrom": {"In81–N263": 2.32, "Ga84–N263": 2.03, "Ga98–N263": 2.05, "N263–H264": 1.03}}]}, "charge −1": {"r²SCAN": [{"eV_higher": 0.41, "net_spin_moment_mu_B": 0, "new_bonds_angstrom": {"In81–N263": 2.24, "Ga84–In99": 2.84, "In97–O112": 2.32, "Ga98–N263": 1.93, "In99–O137": 2.29, "In99–N263": 2.22, "Al143–O184": 1.79, "N263–H264": 1.02}, "broken_bonds_angstrom": {"As94–In97": 3.28, "As96–In99": 3.8, "In99–O184": 3.67, "O112–Al143": 2.85}}, {"eV_higher": 0.52, "net_spin_moment_mu_B": 0, "new_bonds_angstrom": {"In81–N263": 2.25, "Ga84–N263": 1.92, "Ga98–O113": 1.92, "In99–N263": 2.32, "Al143–O184": 1.8, "N263–H264": 1.03}, "broken_bonds_angstrom": {"In99–O184": 3.44, "In101–O113": 2.88, "O112–Al143": 3.08}}, {"eV_higher": 0.66, "net_spin_moment_mu_B": 0, "new_bonds_angstrom": {"In81–In99": 3.01, "In81–N263": 2.48, "Ga84–N263": 1.98, "Ga98–N263": 1.99, "Al143–O184": 1.81, "N263–H264": 1.03}, "broken_bonds_angstrom": {"In99–O184": 3.17, "O112–Al143": 2.85}}, {"eV_higher": 0.91, "net_spin_moment_mu_B": 0, "new_bonds_angstrom": {"In81–N263": 2.13, "Ga84–N263": 1.89, "Ga98–H264": 1.6, "In99–O137": 2.28, "In99–N263": 2.09, "In99–H264": 2.0, "Al143–O184": 1.81}, "broken_bonds_angstrom": {"As96–In99": 3.91, "In99–O184": 3.54, "O112–Al143": 2.82}}]}}, "run_times": ["r²SCAN relaxation in our DFT code, 76 runs (261 to 262 atoms): 176 to 4,841 s each on 16 vCPUs (AMD EPYC, AMD EPYC 9755, AMD EPYC 9R45, Intel Xeon, Intel Xeon 6975P-C).", "search of the defect's forms with the learned potential PET-MAD, 4 runs (261 to 263 atoms): 384 to 1,328 s each on 16 vCPUs (AMD EPYC, Intel Xeon).", "r²SCAN single point with a search for lower states in our DFT code (262 atoms): 114 s on 32 vCPUs (AMD EPYC).", "r²SCAN rough single points on the proposed forms in our DFT code, 12 runs (261 to 263 atoms): 150 to 273 s each on 16 vCPUs (AMD EPYC, AMD EPYC 9755, Intel Xeon, Intel Xeon 6975P-C).", "relaxations with a learned potential, and not DFT, 20 runs (261 to 263 atoms): 4 to 20 s each on one shared H100.", "r²SCAN single point with a search for lower states in our DFT code, 13 runs (261 to 263 atoms): 15 to 19 s each on one H100.", "HSE06 relaxation in our DFT code, 12 runs (261 to 262 atoms): 275 to 1,365 s each on 32 vCPUs (AMD EPYC, Intel Xeon).", "HSE06 single point with a search for lower states in our DFT code (262 atoms): 55 s on one H200.", "HSE06 single point with a search for lower states in our DFT code, 13 runs (261 to 263 atoms): 54 to 77 s each on one H100.", "r²SCAN relaxation in our DFT code, 27 runs (261 to 263 atoms): 15 to 26 s each on one H100.", "HSE06 relaxation in our DFT code, 8 runs (261 to 263 atoms): 20 to 76 s each on one H100.", "HISS single point with a search for lower states in our DFT code, 11 runs (261 to 263 atoms): 69 to 81 s each on one H100.", "TASK single point with a search for lower states in our DFT code, 9 runs (261 to 263 atoms): 16 to 22 s each on one H100.", "TASK single point with a search for lower states in our DFT code, 2 runs (261 to 262 atoms): 143 to 200 s each on 32 vCPUs (AMD EPYC).", "r²SCAN displacements of hydrogen in our DFT code (263 atoms): 764 s on 16 vCPUs (AMD EPYC 9755)."]}